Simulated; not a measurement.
{"formula": "RbAgBeBr4", "space_group": "P2_1/m", "property": "effective masses", "method": {"name": "r²SCAN+rVV10 without spin–orbit coupling or phonons, as the bare bands' conductivity masses, averaged over each edge's carriers at 300 K", "program": "The DFT code and BoltzTraP2 26.3.1", "known_error": "In our tests against HSE06 with spin–orbit coupling, r²SCAN's mean masses were 8% off for the electrons of 12 semiconductors and 13% off for the holes of nine, which were mostly too light."}, "notes": ["A carrier's mass is the harmonic mean over directions.", "The distance to the next band is the least at one k-point, among the states within 0.1 eV of the edge.", "Values are capped at 50 mₑ. A heavier mass is only rough, and the interpolation's noise can make it far too light.", "Coordinates of k are in the reciprocal axes of the conventional cell.", "The remaining notes are on the crystal's structure and ground state.", "r²SCAN+rVV10 puts Cu's and Ag's filled d levels too high, so such a compound's gap is typically 1 to 2 eV too narrow, and can close."], "values": {"electron_mass_mₑ": 0.38, "electron_masses_by_direction_mₑ": {"at 9° from the normal to the ab plane": 0.45, "across that direction": 0.35}, "electron_density_of_states_mass_mₑ": 0.37, "effective_density_of_conduction_states_at_300_K_per_cm3": 5.7e+18, "conduction_bottom_at": "Γ", "distance_to_the_next_conduction_band_eV": 0.51, "hole_mass_mₑ": 2.3, "hole_masses_by_direction_mₑ": {"along b": 0.8, "at 2° from [10−1]": 29, "at 21° from [101]": "over 50"}, "hole_density_of_states_mass_mₑ": 6.0, "effective_density_of_valence_states_at_300_K_per_cm3": 3.7e+20, "valence_top_at": "zone-boundary point k = (0.5, 0, −0.5)", "distance_to_the_next_valence_band_eV": 0.16}, "structure": {"cell": {"a": 6.264, "b": 7.236, "c": 9.143, "beta": 109.01}, "sites": [["Rb", "2e", 0.2231, 0.25, 0.4186], ["Ag", "2e", 0.3117, 0.25, 0.9709], ["Be", "2e", 0.6828, 0.25, 0.8061], ["Br", "2e", 0.8356, 0.25, 0.624], ["Br", "2e", 0.9285, 0.25, 0.0365], ["Br", "4f", 0.4575, 0.0077, 0.7776]], "relaxed_in": "r²SCAN+rVV10", "starting_structure": "a calculated one from the Alexandria database"}, "ground_state": {"method": "r²SCAN+rVV10", "program": "dft", "energy_above_hull_meV_per_atom": 20, "magnetic_order": "none"}, "notes_on_the_results": {"notes": ["Holes, whose edge lies at the zone-boundary point k = (0.5, 0, −0.5): 0.80 mₑ along b, 29.3 at 2° from [10−1] and 51 at 21° from [101], with a harmonic mean of 2.29. Their density-of-states mass, with all bands and valleys, is 5.99 mₑ. At the edge's own wavevector, the next band lies 0.35 eV lower. Among the states within 0.1 eV of the edge, that vertical distance falls to about 0.16 eV."]}, "run_times": {"this_property": ["r²SCAN+rVV10 single point with band energies, 6 runs (14 atoms, 24 k-points): from 5 s (bands at 48 k-points) to 31 s (bands at 320 k-points) on 16 vCPUs, summing to 97 s.", "BoltzTraP2, band interpolation and Boltzmann transport (14 atoms, 5 bands, 575 irreducible k-points): 30 s on 4 vCPUs (AMD EPYC).", "Together these used 28 vCPU-minutes."]}}